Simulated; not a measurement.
{"formula": "Si2ON2", "space_group": "Cmc2_1", "property": "a calculation that gave no result", "of": {"calculation": "a search for hops corrected by DFT", "settings": {"ion": "O", "by": "vacancy", "directions": 1}}, "method": {"name": "a search for hops corrected by DFT, for the crystal as relaxed in r²SCAN", "program": "UPET 0.3.1, and the DFT code"}, "notes": ["The remaining notes are on the crystal's structure and ground state.", "The gap in r²SCAN is typically 20 to 30% too narrow, by our tests."], "structure": {"cell": {"a": 8.885, "b": 5.502, "c": 4.856}, "sites": [["Si", "8b", 0.1768, 0.1506, 0], ["O", "4a", 0, 0.2108, 0.0513], ["N", "8b", 0.2183, 0.1241, 0.6552]], "relaxed_in": "r²SCAN", "starting_structure": "a measured one from the Crystallography Open Database"}, "ground_state": {"method": "r²SCAN", "program": "dft", "energy_above_hull_meV_per_atom": 0, "magnetic_order": "none"}, "notes_on_the_results": {"notes": ["No barrier is given for O by vacancies, since DFT didn't settle the saddle in 10 steps from the learned potential's structure. The search ran in the learned potential PET-OMat, in a supercell of 60 atoms that repeats every 8.9 Å, with the crystal's lattice held. The vacancy is made by removing O²⁻, against a uniform background charge. O has covalent bonds here, so a real vacancy may take a lower charge. Energies are counted from the vacancy's lowest form, and the potential's values, with the same correction for the cell's size, are in brackets. Those come from structures that the potential relaxed and DFT didn't. The hop calculated in r²SCAN is one of 3.36 Å in the bc plane, with its saddle at 3.91 eV (4.63). DFT's steps broke off before they had settled the saddle at 3.91 eV, so that energy is only the last step's, and is no result. The potential's own energies, on structures that it relaxed and DFT didn't, give 4.63 eV. Taken as they stand, DFT's give a path along c at 3.91 eV, which includes −0.35 eV for the cell's size, from structures that the potential relaxed and DFT didn't. That figure comes from a run that broke down, so it is no result. Within one search, any second potential only recalculates the energies, with no atom moved, and its figures aren't given here."]}, "run_times": {"this_calculation": ["The learned potential PET-MAD, relaxations and nudged elastic bands for a vacancy's hops (59 atoms, at least 2 paths, minima and saddles relaxed again with 239 atoms): 21 min on 16 vCPUs (AMD EPYC).", "The learned potential PET-OMat, relaxations and nudged elastic bands for a vacancy's hops (59 atoms, at least 5 paths, minima and saddles relaxed again with 239 atoms): 17 min on 16 vCPUs (AMD EPYC).", "The learned potential PET-OMat, finite-difference Hessian to precondition DFT's steps, 2 runs (59 atoms): 38 to 40 s each on 4 vCPUs (AMD EPYC).", "r²SCAN single point, 19 runs (59 atoms, 1 k-point, charged cell): 13 to 50 s each on 4 vCPUs, summing to 8.7 min.", "Together these used 11 vCPU-hours."]}}